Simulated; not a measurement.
{"title": "The residual resistivity of amorphous IrAl", "composition, at.%": {"Ir": 50.0, "Al": 50.0}, "the perfect crystal": "IrAl (CsCl type), Pm-3m (221)", "series": ["The residual resistivity of amorphous Ir–Al", "The residual resistivity of IrAl (CsCl type) as it loses its order", "The residual resistivity of amorphous aluminides"], "method": "The Kubo–Greenwood formula, summed by our own script on the levels and velocities of plane-wave PAW DFT in VASP 6.6.1, in r²SCAN, PBEsol and LDA, all on structures that PBEsol relaxed at 400 eV on 2×2×2 k-points. Each method has one self-consistent run on each cell, on 8 other inequivalent k-points, at 400 eV, with a Gaussian smearing of 0.1 eV and the PBE PAW datasets Al and Ir. The runs have no spin, and no moments were tried. A periodic cell conducts perfectly by itself, so each one's conductivity, as a mean over directions, was summed with an added scattering rate η of 0.1 to 0.5 eV (a Lorentzian's half width), and fitted to 1/(ρ + aη) + cη. The result is the cells' mean ρ, and the extrapolation is our own. The atoms are at rest, so it leaves out phonons, as well as grain boundaries, surfaces, spin–orbit coupling and localisation beyond the cell.", "structures found by": "Three glasses of 140 atoms in a cube were quenched on the learned potential PET-MAD-XS, which has no spin, with every mass set to 40 u. Each random packing was held at 4200 K for 4 ps, cooled to 1260 K at a fixed volume, in 20 ps, and then further at zero pressure. The learned potential PET-MAD relaxed its atoms, and PBEsol then relaxed those and its volume. That is a far faster quench than any real one, and a deposited film may be less dense, differently ordered, partly crystalline or of several phases.", "our tests": "We haven't tested the size of the glass's cell, or the speed of its quench.", "lab check": "This method missed its lab check on glasses. r²SCAN (or PBEsol, for one with moments) was off by a factor of 1.5 on average, where our limit for passing is 1.35, against the measured resistivities of 14 amorphous alloys of transition metals with Si, Al or N. It was too low for 12 of them, and sevenfold too low for the richest in Si. It also put two of Ti with Si in the wrong order, among three pairs that differ only in composition. All were of two elements, only one had N, and none had Cu, Ru, Rh, Ir, B, C, O or two transition metals.", "results": {"r²SCAN": {"the residual resistivity, in µΩ·cm": 210, "the same from each cell alone, µΩ·cm": [208, 229, 194], "the same from η of 0.2 to 0.6 eV, µΩ·cm": 214, "states at the Fermi level, per eV and atom": 0.41, "the perfect crystal's states there": 0.18, "energy over the perfect crystal, eV per atom": 0.426}, "PBEsol": {"the residual resistivity, in µΩ·cm": 201, "the same from each cell alone, µΩ·cm": [199, 218, 188], "the same from η of 0.2 to 0.6 eV, µΩ·cm": 205, "states at the Fermi level, per eV and atom": 0.44, "the perfect crystal's states there": 0.19, "energy over the perfect crystal, eV per atom": 0.396}, "LDA": {"the residual resistivity, in µΩ·cm": 199, "the same from each cell alone, µΩ·cm": [196, 215, 186], "the same from η of 0.2 to 0.6 eV, µΩ·cm": 202, "states at the Fermi level, per eV and atom": 0.45, "the perfect crystal's states there": 0.19, "energy over the perfect crystal, eV per atom": 0.397}}, "the methods' range, as % of their mean": 5, "each element's rough share of the states at the Fermi level within the atoms' spheres, in r²SCAN, %": {"Ir": 94, "Al": 6}, "the relaxed cells, in PBEsol": {"density, g/cm³": 12.6, "the perfect crystal's density, g/cm³": 13.6, "swelling over the perfect crystal with as many atoms, % by volume (unsure by 0.5 points or more)": 8.2, "shortest and typical distance from an atom of the first element to the nearest of the second, Å": {"Al–Al": [2.5, 2.71], "Al–Ir": [2.35, 2.47], "Ir–Ir": [2.52, 2.71]}}, "the first cell": {"vectors, Å": [[12.636, 0.0, 0.0], [0.0, 12.636, 0.0], [0.0, 0.0, 12.636]], "atoms, Å": [["Al", 10.81, 2.52, 0.11], ["Al", 3.69, 11.32, 6.83], ["Al", 4.79, 2.72, 12.35], ["Al", 7.19, 4.88, 9.85], ["Al", 10.98, 11.84, 6.15], ["Al", 3.53, 11.39, 2.74], ["Al", 2.16, 4.46, 9.54], ["Al", 0.43, 10.72, 9.92], ["Al", 9.68, 4.83, 8.48], ["Al", 3.07, 11.11, 11.0], ["Al", 0.85, 6.66, 9.32], ["Al", 1.23, 0.92, 6.6], ["Al", 8.19, 10.16, 9.29], ["Al", 8.1, 10.24, 0.72], ["Al", 2.28, 9.66, 0.73], ["Al", 11.67, 5.19, 5.27], ["Al", 6.19, 10.11, 7.23], ["Al", 8.07, 7.16, 0.75], ["Al", 6.58, 7.78, 9.27], ["Al", 8.47, 2.41, 8.71], ["Al", 9.38, 6.32, 6.35], ["Al", 4.9, 5.28, 1.02], ["Al", 2.78, 9.63, 8.82], ["Al", 6.23, 0.12, 7.25], ["Al", 6.22, 11.19, 2.67], ["Al", 4.8, 5.66, 7.16], ["Al", 5.28, 1.53, 3.85], ["Al", 7.0, 0.36, 0.17], ["Al", 11.01, 6.06, 2.6], ["Al", 1.86, 8.66, 3.76], ["Al", 0.52, 6.68, 1.17], ["Al", 4.31, 1.22, 9.04], ["Al", 0.42, 3.41, 11.33], ["Al", 11.19, 12.33, 11.6], ["Al", 4.54, 9.57, 4.64], ["Al", 9.75, 12.49, 8.98], ["Al", 5.56, 7.06, 3.3], ["Al", 9.89, 9.16, 11.38], ["Al", 2.87, 0.44, 0.21], ["Al", 3.64, 6.87, 9.8], ["Al", 10.08, 0.62, 3.67], ["Al", 7.66, 3.39, 3.82], ["Al", 2.94, 6.32, 2.66], ["Al", 11.2, 10.85, 3.4], ["Al", 10.92, 8.95, 6.99], ["Al", 12.12, 12.62, 1.67], ["Al", 12.42, 9.08, 12.47], ["Al", 6.19, 7.73, 6.0], ["Al", 3.61, 2.72, 2.14], ["Al", 12.34, 2.45, 3.09], ["Al", 11.34, 2.49, 7.63], ["Al", 10.35, 2.9, 5.11], ["Al", 8.25, 7.42, 4.25], ["Al", 7.83, 12.27, 4.96], ["Al", 2.51, 4.97, 5.27], ["Al", 4.69, 3.75, 9.66], ["Al", 0.71, 4.64, 7.35], ["Al", 11.14, 5.43, 11.7], ["Al", 9.72, 8.76, 2.54], ["Al", 7.21, 4.64, 12.45], ["Al", 9.0, 1.27, 11.13], ["Al", 3.26, 7.31, 12.46], ["Al", 5.05, 3.47, 5.73], ["Al", 2.46, 2.11, 4.62], ["Al", 0.63, 7.44, 5.91], ["Al", 5.61, 8.55, 0.44], ["Al", 9.57, 7.63, 9.01], ["Al", 0.9, 10.99, 7.08], ["Al", 0.88, 0.66, 10.59], ["Al", 6.26, 10.99, 11.07], ["Ir", 11.62, 7.65, 10.47], ["Ir", 10.58, 7.49, 0.52], ["Ir", 1.97, 0.85, 2.57], ["Ir", 3.21, 3.68, 7.4], ["Ir", 8.24, 2.51, 0.47], ["Ir", 6.06, 2.64, 7.99], ["Ir", 9.89, 2.82, 2.57], ["Ir", 7.4, 8.83, 11.32], ["Ir", 2.27, 11.88, 4.92], ["Ir", 6.02, 3.1, 1.84], ["Ir", 4.83, 11.29, 9.01], ["Ir", 7.14, 8.74, 2.41], ["Ir", 9.38, 3.79, 10.78], ["Ir", 1.08, 10.86, 2.65], ["Ir", 9.67, 0.38, 1.02], ["Ir", 3.7, 4.99, 11.48], ["Ir", 7.13, 9.84, 4.89], ["Ir", 4.56, 4.7, 3.54], ["Ir", 0.82, 11.44, 12.35], ["Ir", 7.68, 1.13, 2.69], ["Ir", 1.07, 5.87, 11.61], ["Ir", 0.46, 8.79, 8.24], ["Ir", 1.69, 8.69, 10.97], ["Ir", 2.48, 9.16, 6.26], ["Ir", 11.93, 4.43, 9.41], ["Ir", 0.99, 2.34, 8.63], ["Ir", 9.37, 5.12, 4.15], ["Ir", 8.36, 3.8, 6.55], ["Ir", 2.27, 12.41, 8.73], ["Ir", 9.49, 4.95, 0.96], ["Ir", 1.69, 3.95, 3.1], ["Ir", 2.15, 3.84, 0.54], ["Ir", 9.68, 9.84, 5.12], ["Ir", 0.29, 3.03, 5.58], ["Ir", 8.73, 11.19, 2.91], ["Ir", 5.98, 6.56, 11.49], ["Ir", 12.13, 12.63, 8.32], ["Ir", 2.4, 6.54, 7.43], ["Ir", 2.77, 2.35, 10.86], ["Ir", 4.54, 10.79, 0.44], ["Ir", 7.12, 5.47, 2.38], ["Ir", 10.78, 10.14, 9.19], ["Ir", 7.27, 0.22, 9.47], ["Ir", 4.96, 0.52, 1.66], ["Ir", 10.7, 10.52, 0.88], ["Ir", 0.64, 1.61, 0.28], ["Ir", 6.92, 1.79, 5.57], ["Ir", 4.92, 0.38, 11.36], ["Ir", 12.25, 4.21, 1.2], ["Ir", 8.26, 8.58, 7.2], ["Ir", 11.28, 1.84, 10.18], ["Ir", 3.92, 1.21, 6.38], ["Ir", 4.59, 9.0, 10.74], ["Ir", 11.52, 6.51, 7.57], ["Ir", 8.47, 11.28, 7.13], ["Ir", 8.85, 6.53, 11.12], ["Ir", 3.94, 8.67, 2.32], ["Ir", 12.24, 8.64, 2.43], ["Ir", 12.51, 0.21, 4.25], ["Ir", 3.86, 7.19, 5.06], ["Ir", 9.41, 1.17, 6.69], ["Ir", 7.3, 6.0, 7.7], ["Ir", 6.76, 2.58, 10.79], ["Ir", 6.62, 5.42, 5.17], ["Ir", 5.2, 11.9, 4.93], ["Ir", 4.57, 8.22, 7.84], ["Ir", 8.83, 11.42, 11.4], ["Ir", 12.6, 9.81, 5.11], ["Ir", 0.69, 6.33, 3.64], ["Ir", 10.98, 7.56, 4.69]]}, "run_times": ["melting and quenching, on the learned potential PET-MAD-XS, 3 runs (140 atoms): 839 to 843 s each on 4 vCPUs (Intel Xeon).", "relaxations with the learned potential PET-MAD, and not DFT, 4 runs (140 to 212 atoms): 31 to 34 s each on 4 vCPUs (AMD EPYC).", "PBEsol relaxation, in VASP, 5 runs (140 to 212 atoms): 726 to 1,317 s each on 32 vCPUs (AMD EPYC, Intel Xeon).", "r²SCAN single point with optical matrix elements, in VASP, 6 runs (140 to 212 atoms): 906 to 2,170 s each on 32 vCPUs (AMD EPYC).", "PBEsol single point with optical matrix elements, in VASP, 6 runs (140 to 212 atoms): 615 to 1,671 s each on 32 vCPUs (AMD EPYC).", "LDA single point with optical matrix elements, in VASP, 6 runs (140 to 212 atoms): 451 to 1,659 s each on 32 vCPUs (AMD EPYC, Intel Xeon)."]}